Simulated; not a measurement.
{"formula": "GdSI", "space_group": "Pmmn", "property": "magnetic ordering temperature, exchange couplings and magnons", "method": {"name": "r²SCAN+rVV10 fit to collinear orders' energies, with a classical Monte Carlo", "program": "The DFT code and UppASD 6.0.2", "known_error": "Our tests had too few crystals with such spins to give its error."}, "notes": ["The couplings are from the energies of collinear orders, with the relaxed crystal held. 16 runs were made, in cells of up to 24 atoms. The k-meshes have 16 to 48 points.", "The Curie–Weiss temperature is much rougher than an ordering temperature, and can have the wrong sign where couplings compete.", "A coupling's neighbours are the number of such pairs that an atom of its first site has, on average.", "With the same couplings, quantum spins S would have mean-field and Curie–Weiss temperatures (S + 1)/S times as large as these classical ones.", "The model leaves out the spins' dipolar energy, which matters where they order at a few kelvin.", "The values leave out spin–orbit coupling.", "The remaining notes are on the crystal's structure and ground state.", "The gap in r²SCAN+rVV10 is typically 20 to 30% too narrow, by our tests.", "With spin–orbit coupling a gap in r²SCAN+rVV10 is usually too narrow, so it needn't be nearer the real one than the gap without.", "r²SCAN+rVV10 can choose the wrong magnetic order, or give one to a crystal that really has none."], "caution": "Some of these results are doubtful; see the notes after them.", "values": {"neel_temperature_K": 2.9, "mean_field_temperature_K": 8.0, "curie_weiss_temperature_K": -18, "model_keeps_the_order": true, "magnon_bandwidth_meV": 0.95, "fastest_magnon_speed_km_per_s": 0.53, "mean_spins_with_what_they_induce_μB": {"Gd": 7.0}, "chief_couplings": [{"pair": "Gd–Gd", "distance_Å": 4.12, "neighbours": 4, "spins": "half opposed", "J_meV": -0.63}, {"pair": "Gd–Gd", "distance_Å": 4.23, "neighbours": 2, "spins": "opposed", "J_meV": -0.38}, {"pair": "Gd–Gd", "distance_Å": 5.38, "neighbours": 2, "spins": "opposed", "J_meV": -0.7}, {"pair": "Gd–Gd", "distance_Å": 6.84, "neighbours": 4, "spins": "parallel", "J_meV": -0.02}]}, "structure": {"origin_choice": 2, "cell": {"a": 4.232, "b": 5.376, "c": 9.202}, "sites": [["Gd", "2a", 0.25, 0.25, 0.1248], ["S", "2b", 0.25, 0.75, 0.0688], ["I", "2b", 0.25, 0.75, 0.6346]], "relaxed_in": "r²SCAN+rVV10", "starting_structure": "a calculated one from the Materials Project"}, "ground_state": {"method": "r²SCAN+rVV10", "program": "dft", "energy_above_hull_meV_per_atom": 14, "magnetic_order": "antiferromagnetic"}, "notes_on_the_results": {"notes": ["They are fitted to E = −Σ J e·e over pairs of unit vectors, so a positive J favours parallel spins. There are 6 couplings, out to 7.7 Å, which take in those of longer bonds. Of the couplings, 2 are too small to tell from none, and taken as none. The fit misses the energies by 0.01 meV per spin, where those energies span 3.4 meV per spin.", "All of one atom's couplings add up to: Gd +2.06 meV. In such a sum each counts as positive where it favours this order. In the model, parallel spins lie 3.4 meV per spin above this order, with the structure held.", "In the model this order is stable against every small turn, so no spiral, canting or other order lies lower.", "In one direction its order has next to no stiffness, since its layers or chains are hardly coupled or since couplings cancel, and a lone layer or chain of such spins never quite orders. So the Monte Carlo's figure is only an estimate: the temperature at which the order spreads across the finite sample that was simulated, or across one of its layers. Whether and where the real crystal orders would depend on its anisotropy and on quantum fluctuations, which are left out. Couplings that oppose this order cancel 40% of those that favour it. The Monte Carlo's figure is sensitive to errors in that share.", "The magnons are from linear spin-wave theory without anisotropy. The lowest branch's long waves travel at up to 0.20 km/s. Another branch, with little or no gap, reaches 0.53 km/s, by the same theory in our own scripts. The second is taken as the magnons' speed.", "The remaining notes are on the crystal's structure and ground state.", "The crystal lies 14 meV per atom above another structure of this formula, one built by analogy with a form of SmSI, in space group R-3m."]}, "run_times": {"this_property": ["r²SCAN+rVV10 single point, 11 runs (spin-polarised): from 16 s (6 atoms, 48 k-points) to 29 s (12 atoms, 32 k-points) on 4 vCPUs (AMD EPYC), summing to 4.2 min.", "r²SCAN+rVV10 single point, 5 runs (24 atoms, 16 k-points, spin-polarised): 12 to 16 s each on 16 vCPUs (AMD EPYC), summing to 74 s.", "UppASD, classical Heisenberg Monte Carlo temperature scan with the model's ground state and spin waves (4 spins and 24 couplings per cell, supercells of some thousands of spins): 32 s on 16 vCPUs (AMD EPYC).", "Together these used 45 vCPU-minutes."]}}